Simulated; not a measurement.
{"formula": "InCrSe3", "space_group": "P2_1/m", "property": "orbital make-up of the electronic states", "method": {"name": "r²SCAN+rVV10, with Löwdin's projections of the states", "program": "our DFT code", "known_error": "In our tests on 61 crystals, our DFT code and VASP agreed within 0.05 eV on a centre and 1 point on a share nine times in ten, but another choice of orbitals often changes a share by 10 to 60% of itself, and typically moves a centre by 0.1 eV, or by 0.3 for an early metal's d and 0.7 for a metal's p."}, "notes": ["Our DFT code projects the states on free atoms' orbitals, made orthogonal by Löwdin's method, and our own script averages over energy, so counts and shares are approximate.", "A shell's centre is the mean energy of the middle 80% of its filled states, over all its element's atoms, and its marks are the means around their 10% and 90% points. Its count includes its share of the bonds, so a formally empty shell has one too.", "Energies are from the valence-band top, and states are counted down to −17 eV. A shell may have gaps between its marks, so its centre is a mean and needn't be a level. Weight in a distant band can pull a mark far out, and the centre too.", "The shares of the highest filled and the lowest empty state are means over any states that are degenerate with them. Those within 0.3 eV can differ, since a flatter band nearby can outweigh that state.", "The rest of the states lies in shells that aren't named, such as most elements' outer s, or in no orbital, as between the atoms. Most metals' empty p shells aren't projected on, so their neighbours' counts and shares take in part of that weight.", "These states are calculated without spin–orbit coupling, which would split In 5p and Se 4p.", "The remaining notes are on the crystal's structure and ground state.", "Without a U, the gap in r²SCAN+rVV10 of a compound with moments on an open d shell can be several times too narrow.", "r²SCAN+rVV10 can choose the wrong magnetic order, or give one to a crystal that really has none."], "caution": "The crystal's structure or ground state is in some doubt; see the notes after the results.", "structure": {"cell": {"a": 6.71, "b": 3.798, "c": 9.084, "beta": 89.42}, "sites": [["In", "2e", 0.0905, 0.25, 0.2735], ["Cr", "2e", 0.4185, 0.25, 0.6616], ["Se", "2e", 0.1233, 0.25, 0.8373], ["Se", "2e", 0.4536, 0.25, 0.1804], ["Se", "2e", 0.7362, 0.25, 0.4994]], "relaxed_in": "r²SCAN+rVV10", "starting_structure": "a calculated one from the Alexandria database"}, "values": {"filled_shells": {"In 5s": {"electrons_per_atom": 1.0, "centre_eV": -5.98, "lower_mark_eV": -12.2, "upper_mark_eV": -2.5}, "In 5p": {"electrons_per_atom": 1.5, "centre_eV": null, "lower_mark_eV": null, "upper_mark_eV": -1.5}, "Cr 3d": {"electrons_per_atom": 4.7, "centre_eV": -2.18, "lower_mark_eV": -4.6, "upper_mark_eV": -1.1}, "Se 4p": {"electrons_per_atom": 4.5, "centre_eV": -2.71, "lower_mark_eV": -5.1, "upper_mark_eV": -0.9}}, "shares_within_0.3_eV_of_the_valence_band_top_percent": {"Se 4p": 89, "Cr 3d": 7, "In 5p": 1, "the rest": 3}, "shares_within_0.3_eV_of_the_conduction_band_bottom_percent": {"Se 4p": 32, "Cr 3d": 32, "In 5s": 20, "In 5p": 10, "the rest": 7}, "shares_of_the_highest_filled_state_percent": {"Se 4p": 91, "Cr 3d": 3, "In 5p": 1, "In 5s": 1, "the rest": 3}, "shares_of_the_lowest_empty_state_percent": {"Cr 3d": 43, "Se 4p": 27, "In 5s": 13, "In 5p": 11, "the rest": 6}}, "ground_state": {"method": "r²SCAN+rVV10", "program": "our DFT code", "energy_above_hull_meV_per_atom": 46, "magnetic_order": "antiferromagnetic"}, "notes_on_the_results": {"notes": ["Part of In 5p lies far down, among the s bands, which pull its lower mark down to −13.3 eV, and can pull its centre too, which comes out at −6.18 eV, so neither is given as a value.", "The remaining notes are on the crystal's structure and ground state.", "Another structure of this formula, one built by analogy with a form of GaCrSe₃, in space group Pnma, lies 15 meV per atom below the crystal."]}, "run_times": {"this_property": ["Our DFT code, r²SCAN+rVV10 single point with density of states (20 atoms, 72 k-points, 450-point k-mesh for the density of states, spin-polarised): 1.9 min on 16 vCPUs (Intel Xeon)."]}}